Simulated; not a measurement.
{"formula": "ZnGa2TeS3", "space_group": "P1", "property": "surface energy and band edges", "of": {"face": "(0 0 1)", "terminations": ["half a plane of Ga, with 2 S at 1.25 Å beneath it as cut", "half a plane of Ga, with Te at 1.22 Å beneath it as cut"]}, "method": {"name": "r²SCAN on a slab, with HSE06 for the band edges that are marked so", "program": "dft", "known_error": "In our tests on ten faces, ionisation energies were on average 0.4 eV off in HSE06 and 0.8 in r²SCAN, and up to 1.1 and 1.7 too low (MgO), and seven faces' affinities 0.3 and 0.4 eV off on average, and up to 0.9 and 1.2; the surface energy is untested."}, "notes": ["The band edges are the crystal's own, and leave out the face's states in the gap, which either side may hold.", "The cut leaves half of one plane on each side, and a face that ends in a whole plane can have very different values.", "The cut breaks 4.9 Ga–S (2.29 to 2.30 Å) and 1.6 Ga–Te (2.59 Å) bonds per nm², for the two new faces together.", "The slab's two sides differ, so its energy and stress are their means, and any pair of numbers is in the order of the terminations.", "The slab is bare and stoichiometric. A learned potential (PET-OMat) chose its cut and starting positions, from which r²SCAN relaxed it, with its middle held. A reconstruction may have been missed.", "The values leave out spin–orbit coupling.", "The remaining notes are on the crystal's structure and ground state.", "The gap in r²SCAN is typically 20 to 30% too narrow, by our tests."], "caution": "Some of these results are doubtful; see the notes after them.", "structure": {"cell": {"a": 5.481, "b": 5.557, "c": 6.489, "alpha": 112.6, "beta": 112.85, "gamma": 92.03}, "sites": [["Zn", "1a", 0, 0, 0], ["Ga", "1a", 0.5234, 0.4839, 0.0059], ["Ga", "1a", 0.7853, 0.2654, 0.5238], ["Te", "1a", 0.3832, 0.8587, 0.2974], ["S", "1a", 0.1449, 0.1357, 0.7565], ["S", "1a", 0.6459, 0.6112, 0.7554], ["S", "1a", 0.8855, 0.3678, 0.2513]], "relaxed_in": "r²SCAN", "starting_structure": "a calculated one from the Open Quantum Materials Database", "slab": {"atoms": 56, "thickness_A": 21.6, "surface_cell": {"a": 5.48, "b": 11.11, "gamma": 92.0}}}, "values": {"mean_surface_energy_J_per_m2": 0.69, "ionisation_energy_eV": [6.55, 5.41], "electron_affinity_eV": [4.4, 3.26], "ionisation_energy_hse06_eV": [6.87, 5.68], "electron_affinity_hse06_eV": [4.21, 3.02], "empty_surface_states_below_conduction_bottom_eV": 0.47, "mean_tensile_surface_stress_averaged_over_directions_N_per_m": 0.1, "outer_atoms_move_out_from_slab_middle_A": [{"Ga": -1.7}, {"Ga": 0.28}]}, "ground_state": {"method": "r²SCAN", "program": "dft", "energy_above_hull_meV_per_atom": 31, "magnetic_order": "none"}, "notes_on_the_results": {"notes": ["Relaxing forms new Ga–S bonds of 2.36 Å in place of severed ones.", "It moves Ga atoms by up to 2.5 Å, so the values are of a face that has rearranged, and may no longer end as it was cut."]}, "run_times": {"this_property": ["The learned potential PET-OMat, first guess at the structure, which DFT may not use (7 atoms): 10 s on 4 vCPUs (AMD EPYC).", "The learned potential PET-OMat, screening and relaxations of candidate slabs, 6 runs (at most 128 atoms): from 46 s (1 face) to 4.4 min (14 faces) on 16 vCPUs, summing to 9.2 min.", "r²SCAN single point, 27 runs: from 11 s (42 atoms, 6 k-points, cell with vacuum) to 5.3 min (42 atoms, 81 k-points, cell with vacuum) on 16 vCPUs, summing to 39 min.", "r²SCAN single point, 6 runs: from 12 s (7 atoms, 60 k-points) to 25 s (14 atoms, 40 k-points) on 4 vCPUs (Intel Xeon), summing to 92 s.", "r²SCAN relaxation in a fixed cell, 2 runs (6 k-points, cell with vacuum, 6 steps): 47 s (42 atoms) and 89 s (56 atoms) on 16 vCPUs (Intel Xeon).", "r²SCAN single point with band energies (56 atoms, 8 k-points, bands at 22 k-points, cell with vacuum): 2.1 min on 16 vCPUs (Intel Xeon).", "r²SCAN single point with band energies, 2 runs (7 atoms, bands at 1 k-point): 11 s (48 k-points) and 13 s (64 k-points) on 4 vCPUs (Intel Xeon).", "HSE06 single point with band energies (7 atoms, 64 k-points, bands at 2 k-points): 24 s on 16 vCPUs (AMD EPYC).", "HSE06 single point (42 atoms, 6 k-points, cell with vacuum): 92 s on 16 vCPUs (AMD EPYC).", "Together these used 15 vCPU-hours.", "These runs were for 9 cuts of its faces together."]}}